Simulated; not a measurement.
{"formula": "Ru7IrO16", "space_group": "Immm", "property": "Raman spectrum", "method": {"name": "harmonic modes at Γ, from force constants by displacements in r²SCAN", "program": "The DFT code, with our own scripts for the modes and their symmetries", "known_error": "In our tests on 8 metals, half of 23 measured Raman lines were met within 2.1%, but three were 13 to 15% off."}, "notes": ["Only a few kinds of bond are examined in naming a mode's motion, so it may also stretch others.", "The lines' areas aren't calculated.", "Scattering by magnons is left out.", "The k-points can move a metal's low modes far: in our tests a denser mesh raised one by half in one metal, and made a large imaginary one real in another.", "The values leave out spin–orbit coupling.", "The remaining notes are on the crystal's structure and ground state.", "Without a U, r²SCAN can turn an insulating oxide or halide with moments into a metal.", "The magnetic orders were compared without spin–orbit coupling, which is strong on Ru, and can change which is lowest.", "r²SCAN can give a metal moments that are too large, or that the real one lacks, and can choose the wrong order."], "caution": "Some of these results are doubtful; see the notes after them.", "structure": {"cell": {"a": 6.351, "b": 6.353, "c": 12.48}, "sites": [["Ru", "2a", 0, 0, 0], ["Ru", "4i", 0, 0, 0.2495], ["Ru", "4j", 0.5, 0, 0.1246], ["Ru", "4j", 0.5, 0, 0.3746], ["Ir", "2c", 0.5, 0.5, 0], ["O", "4e", 0.3042, 0, 0], ["O", "4f", 0.1944, 0.5, 0], ["O", "8l", 0, 0.1956, 0.1251], ["O", "8l", 0, 0.1943, 0.3746], ["O", "8m", 0.3055, 0, 0.2497]], "relaxed_in": "r²SCAN", "starting_structure": "an ordered model of a disordered alloy, made by putting other elements into a structure from the Materials Project or the Crystallography Open Database and relaxing it with the learned potential PET-OMat"}, "values": {"lines_allowed_by_symmetry": 33, "strongest_line_cm-1": null, "strongest_line_percent_of_area": null, "strongest_line_efficiency_1e-9_per_cm_per_sr": null, "total_efficiency_1e-9_per_cm_per_sr": null, "lines": [{"frequency_cm-1": 136, "symmetry": "B2g", "kinetic_energy_and_motion": "Ru 90%"}, {"frequency_cm-1": 137, "symmetry": "B3g", "kinetic_energy_and_motion": "Ru 90%"}, {"frequency_cm-1": 181, "symmetry": "B1g", "kinetic_energy_and_motion": "O 100%"}, {"frequency_cm-1": 214, "symmetry": "B3g", "kinetic_energy_and_motion": "Ru 94%"}, {"frequency_cm-1": 230, "symmetry": "B2g", "kinetic_energy_and_motion": "Ru 93%"}, {"frequency_cm-1": 246, "symmetry": "B2g", "kinetic_energy_and_motion": "Ru 66%, O 34%"}, {"frequency_cm-1": 246, "symmetry": "B3g", "kinetic_energy_and_motion": "Ru 64%, O 36%"}, {"frequency_cm-1": 248, "symmetry": "Ag", "kinetic_energy_and_motion": "Ru 91%"}, {"frequency_cm-1": 257, "symmetry": "Ag", "kinetic_energy_and_motion": "Ru 91%"}, {"frequency_cm-1": 310, "symmetry": "Ag", "kinetic_energy_and_motion": "Ru 91%"}, {"frequency_cm-1": 322, "symmetry": "B1g", "kinetic_energy_and_motion": "O 100%"}, {"frequency_cm-1": 329, "symmetry": "B1g", "kinetic_energy_and_motion": "O 100%"}, {"frequency_cm-1": 338, "symmetry": "B2g", "kinetic_energy_and_motion": "O 95%"}, {"frequency_cm-1": 361, "symmetry": "B1g", "kinetic_energy_and_motion": "O 100%"}, {"frequency_cm-1": 390, "symmetry": "B3g", "kinetic_energy_and_motion": "O 64%, Ru 36%"}, {"frequency_cm-1": 404, "symmetry": "B2g", "kinetic_energy_and_motion": "O 66%, Ru 34%"}, {"frequency_cm-1": 413, "symmetry": "B1g", "kinetic_energy_and_motion": "O 100%"}, {"frequency_cm-1": 500, "symmetry": "B2g", "kinetic_energy_and_motion": "O 97%; stretches Ru–O"}, {"frequency_cm-1": 508, "symmetry": "B3g", "kinetic_energy_and_motion": "O 96%; stretches Ru–O"}, {"frequency_cm-1": 508, "symmetry": "B2g", "kinetic_energy_and_motion": "O 97%; stretches Ru–O"}, {"frequency_cm-1": 521, "symmetry": "Ag", "kinetic_energy_and_motion": "O 96%; stretches Ru–O"}, {"frequency_cm-1": 524, "symmetry": "B2g", "kinetic_energy_and_motion": "O 100%; stretches Ru–O"}, {"frequency_cm-1": 532, "symmetry": "Ag", "kinetic_energy_and_motion": "O 91%; stretches Ru–O"}, {"frequency_cm-1": 536, "symmetry": "B3g", "kinetic_energy_and_motion": "O 99%; stretches Ru–O"}, {"frequency_cm-1": 567, "symmetry": "Ag", "kinetic_energy_and_motion": "O 95%; stretches Ru–O"}, {"frequency_cm-1": 611, "symmetry": "Ag", "kinetic_energy_and_motion": "O 92%; stretches Ru–O"}, {"frequency_cm-1": 629, "symmetry": "B3g", "kinetic_energy_and_motion": "O 94%; stretches Ru–O"}, {"frequency_cm-1": 638, "symmetry": "B2g", "kinetic_energy_and_motion": "O 95%; stretches Ru–O"}, {"frequency_cm-1": 652, "symmetry": "B3g", "kinetic_energy_and_motion": "O 95%; stretches Ru–O"}, {"frequency_cm-1": 663, "symmetry": "Ag", "kinetic_energy_and_motion": "O 100%; stretches Ru–O"}, {"frequency_cm-1": 688, "symmetry": "Ag", "kinetic_energy_and_motion": "O 99%; stretches Ru–O"}, {"frequency_cm-1": 696, "symmetry": "Ag", "kinetic_energy_and_motion": "O 100%; stretches Ru–O and Ir–O"}, {"frequency_cm-1": 713, "symmetry": "Ag", "kinetic_energy_and_motion": "O 100%; stretches Ru–O"}], "optical_modes_by_where_symmetry_allows_them": {"Raman": "11Ag + 5B1g + 9B2g + 8B3g", "infrared": "12B1u + 11B2u + 10B3u", "neither Raman nor infrared": "3Au"}}, "ground_state": {"method": "r²SCAN", "program": "dft", "energy_above_hull_meV_per_atom": 0, "magnetic_order": "ferrimagnetic"}, "notes_on_the_results": {"notes": ["In r²SCAN the crystal has no gap, so any laser would be in resonance.", "A separate calculation of its harmonic spectrum, by frozen waves, found no imaginary mode at its own wavevectors."]}, "run_times": {"this_property": ["r²SCAN finite-difference Γ-point phonons with their ground state (24 atoms, 360 k-points, spin-polarised): 53 min on 16 vCPUs (AMD EPYC)."]}}